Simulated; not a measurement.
{"material": "amorphous Nd₁O₀.₉₁N₀.₃₉ on 3C-SiC", "family": "amorphous insulators on silicon, germanium and other cubic channels", "design": {"channel": "3C-SiC", "host": "Nd", "guest": null, "share": 0.3, "nitrogen": 0.3}, "what": "one periodic stack of amorphous Nd₁O₀.₉₁N₀.₃₉ and 3C-SiC(001), with two interfaces", "formula": "Nd35C60N19O44Si70", "method": "A stack is periodic, with two abrupt interfaces on 3C-SiC(001), and has no native oxide, interlayer, hydrogen or fixed charge. Both of the channel's faces end in Si. The insulator has just enough extra anions to take the electrons of the faces' cut bonds. The insulator was melted and quenched between the faces by the learned potential PET-MAD, with every mass set to 25 u, under restraints that keep the channel whole, its back bonds free of anions, the anions apart and the film unpolarised. Then r²SCAN relaxed it for up to about eight steps at one k-point, with the channel's inner planes held, and lined up the two sides by the potentials at their atoms. The insulator's edges are medians over 6 cells of the glass alone, which PET-MAD quenched and r²SCAN relaxed. They are from PBE0 with 1/ε∞ of exact exchange, in one snapshot of PET-MAD's zero-point and 300 K vibrations. The channel's edges are HSE06's at r²SCAN's lattice, with the valence edge raised as spin–orbit coupling raises r²SCAN's. The code is our DFT code, but for the channel's lattice and spin–orbit shift and the glass's ε∞, which are VASP's.", "check_against_measurements": {"summary": "This method failed its check, against internal photoemission from one group on 12 channels and photoemission from seven groups on silicon. Between channels, a change in the insulator's conduction edge over the channel's valence edge was 0.68 eV off (root mean square), where 0.5 was allowed and predicting no change gives 0.70. A change of insulator was 0.69 eV off for electrons, against 0.64, and 0.87 for holes, against 0.92. Without silica, both were about twice as far off as predicting no change. Against internal photoemission, the conduction edges of insulators other than silica lay 0.5 eV too low on silicon, on average, and 0.5 eV too high on germanium. Barriers for holes were 0.7 eV too high on average, and Al₂O₃'s and HfO₂'s on silicon 0.9 to 2.3 eV too high. Nine of the alloy channels weren't compared, SiGe among them. The channel's gap, which the barrier for electrons subtracts, is unchecked, as are the density, the permittivity and the bonds.", "properties": {}}, "known_limit": "Where our DFT code holds a lanthanide's 4f shell in the core, it uses pslibrary's PAW files with an added f projector. That projector was set by agreement with VASP, so a repeat in VASP isn't wholly independent.", "caveats": ["The potential feels no long-range field, and it sets where the ions near the interface end up, and so the interface's dipole. Melting eight pairs again in r²SCAN moved their mean barriers by up to 0.7 eV, and the standard errors leave that out.", "A stack has a gap if r²SCAN gives it over 0.3 eV at its one k-point. The others are averaged in, and the mean is unsound if they are the majority.", "The learned potential treated Nd as La. DFT has Nd with its 4f shell in the core, so the edges leave out any 4f levels.", "By our own rule, a cell is partly crystallised if its cations' strongest Bragg peak is over half a perfect crystal's. Glassy ones have 0.15 to 0.4 of it, and some lie between.", "The hybrid's gaps of these glasses can miss those of real films by about 2 eV either way. Silica's is 9.9 eV against a measured 8.9 (Afanas'ev and Stesmans, 2000)."], "this_stack": {"electron_barrier_ev": 0.982, "hole_barrier_ev": -0.387, "r2scan_gap_at_one_k_point_ev": 0.07}, "mean_of_all_stacks": {"electron_barrier_ev": 0.916, "hole_barrier_ev": -0.321, "percent_with_a_gap": 90.0}, "partly_crystallised": false, "strongest_bragg_peak_of_the_cations": 0.368, "mean_atom_of_the_channel_faces": {"bonds_to_insulator_anions": 2.0, "bonds_to_insulator_cations": 0.0, "bonds_along_the_face": 0.0, "share_with_under_four_bonds": 0.0}, "largest_force_left_ev_angstrom": 0.136, "quench_ps": 13.8, "structure_from_learned_potential": {"lattice_angstrom": [[8.708, 4.354, 0.0], [-4.354, 8.708, 0.0], [0.0, 0.0, 34.022]], "sites_fractional": [["Si", 0.0117, 0.0062, 0.3831], ["Si", 0.3053, 0.1018, 0.3857], ["Si", 0.194, 0.3989, 0.3824], ["Si", 0.4875, 0.4979, 0.3814], ["Si", 0.4318, 0.8139, 0.3875], ["Si", 0.7216, 0.9085, 0.3793], ["Si", 0.5983, 0.2026, 0.3868], ["Si", 0.8928, 0.3017, 0.3833], ["Si", 0.7792, 0.5955, 0.3789], ["Si", 0.0647, 0.6839, 0.3885], ["C", 0.2493, 0.2499, 0.3524], ["C", 0.3569, 0.9501, 0.3542], ["C", 0.4471, 0.656, 0.354], ["C", 0.5461, 0.3492, 0.3524], ["C", 0.6542, 0.0565, 0.352], ["C", 0.7501, 0.7512, 0.3496], ["C", 0.8441, 0.4482, 0.3507], ["C", 0.9517, 0.1529, 0.3521], ["C", 0.0501, 0.8444, 0.3551], ["C", 0.1413, 0.5513, 0.3538], ["Si", 0.101, 0.2003, 0.3197], ["Si", 0.2038, 0.8969, 0.3217], ["Si", 0.2955, 0.6037, 0.3208], ["Si", 0.3981, 0.299, 0.3197], ["Si", 0.5027, 0.0019, 0.3201], ["Si", 0.5971, 0.7012, 0.3188], ["Si", 0.6952, 0.3971, 0.3191], ["Si", 0.802, 0.1029, 0.3194], ["Si", 0.9033, 0.7996, 0.3191], ["Si", 0.9966, 0.4991, 0.3192], ["C", 0.15, 0.05, 0.2879], ["C", 0.45, 0.15, 0.2879], ["C", 0.35, 0.45, 0.2879], ["C", 0.65, 0.55, 0.2879], ["C", 0.55, 0.85, 0.2879], ["C", 0.85, 0.95, 0.2879], ["C", 0.75, 0.25, 0.2879], ["C", 0.05, 0.35, 0.2879], ["C", 0.95, 0.65, 0.2879], ["C", 0.25, 0.75, 0.2879], ["Si", 0.0, 0.0, 0.256], ["Si", 0.3, 0.1, 0.256], ["Si", 0.2, 0.4, 0.256], ["Si", 0.5, 0.5, 0.256], ["Si", 0.4, 0.8, 0.256], ["Si", 0.7, 0.9, 0.256], ["Si", 0.6, 0.2, 0.256], ["Si", 0.9, 0.3, 0.256], ["Si", 0.8, 0.6, 0.256], ["Si", 0.1, 0.7, 0.256], ["C", 0.25, 0.25, 0.224], ["C", 0.35, 0.95, 0.224], ["C", 0.45, 0.65, 0.224], ["C", 0.55, 0.35, 0.224], ["C", 0.65, 0.05, 0.224], ["C", 0.75, 0.75, 0.224], ["C", 0.85, 0.45, 0.224], ["C", 0.95, 0.15, 0.224], ["C", 0.05, 0.85, 0.224], ["C", 0.15, 0.55, 0.224], ["Si", 0.1, 0.2, 0.192], ["Si", 0.2, 0.9, 0.192], ["Si", 0.3, 0.6, 0.192], ["Si", 0.4, 0.3, 0.192], ["Si", 0.5, 1.0, 0.192], ["Si", 0.6, 0.7, 0.192], ["Si", 0.7, 0.4, 0.192], ["Si", 0.8, 0.1, 0.192], ["Si", 0.9, 0.8, 0.192], ["Si", 1.0, 0.5, 0.192], ["C", 0.15, 0.05, 0.16], ["C", 0.45, 0.15, 0.16], ["C", 0.35, 0.45, 0.16], ["C", 0.65, 0.55, 0.16], ["C", 0.55, 0.85, 0.16], ["C", 0.85, 0.95, 0.16], ["C", 0.75, 0.25, 0.16], ["C", 0.05, 0.35, 0.16], ["C", 0.95, 0.65, 0.16], ["C", 0.25, 0.75, 0.16], ["Si", 0.0, 0.0, 0.128], ["Si", 0.3, 0.1, 0.128], ["Si", 0.2, 0.4, 0.128], ["Si", 0.5, 0.5, 0.128], ["Si", 0.4, 0.8, 0.128], ["Si", 0.7, 0.9, 0.128], ["Si", 0.6, 0.2, 0.128], ["Si", 0.9, 0.3, 0.128], ["Si", 0.8, 0.6, 0.128], ["Si", 0.1, 0.7, 0.128], ["C", 0.25, 0.25, 0.096], ["C", 0.35, 0.95, 0.096], ["C", 0.45, 0.65, 0.096], ["C", 0.55, 0.35, 0.096], ["C", 0.65, 0.05, 0.096], ["C", 0.75, 0.75, 0.096], ["C", 0.85, 0.45, 0.096], ["C", 0.95, 0.15, 0.096], ["C", 0.05, 0.85, 0.096], ["C", 0.15, 0.55, 0.096], ["Si", 0.0997, 0.1972, 0.0638], ["Si", 0.1982, 0.9014, 0.0641], ["Si", 0.2969, 0.6029, 0.0647], ["Si", 0.3988, 0.303, 0.0644], ["Si", 0.5031, 0.0037, 0.0633], ["Si", 0.6007, 0.701, 0.0654], ["Si", 0.6986, 0.3953, 0.0648], ["Si", 0.7975, 0.0961, 0.0623], ["Si", 0.9022, 0.7969, 0.0643], ["Si", 0.0027, 0.496, 0.0647], ["C", 0.1484, 0.0482, 0.0303], ["C", 0.4504, 0.1568, 0.0301], ["C", 0.3459, 0.4544, 0.0324], ["C", 0.6468, 0.5478, 0.0345], ["C", 0.5551, 0.8506, 0.0305], ["C", 0.8529, 0.9425, 0.0304], ["C", 0.7431, 0.2485, 0.0289], ["C", 0.0502, 0.3453, 0.0316], ["C", 0.9543, 0.6441, 0.033], ["C", 0.2461, 0.7519, 0.0319], ["Si", 0.0004, 0.9925, 0.996], ["Si", 0.2982, 0.1039, 0.0011], ["Si", 0.1965, 0.4034, 0.0003], ["Si", 0.4931, 0.5188, 0.0036], ["Si", 0.3958, 0.8065, 0.0038], ["Si", 0.7171, 0.8679, 0.9986], ["Si", 0.5832, 0.2324, 0.9954], ["Si", 0.903, 0.2886, 0.9998], ["Si", 0.8055, 0.5757, 0.0063], ["Si", 0.0973, 0.6992, 0.9978], ["N", 0.9634, 0.6845, 0.7252], ["O", 0.2577, 0.2517, 0.975], ["Nd", 0.8039, 0.9623, 0.8194], ["O", 0.0597, 0.8766, 0.8171], ["N", 0.8397, 0.3455, 0.5039], ["O", 0.3717, 0.8024, 0.4314], ["N", 0.0667, 0.127, 0.587], ["O", 0.418, 0.7552, 0.5785], ["O", 0.315, 0.5374, 0.7046], ["Nd", 0.7611, 0.128, 0.7253], ["Nd", 0.8549, 0.1401, 0.4704], ["Nd", 0.801, 0.7796, 0.6719], ["N", 0.325, 0.7951, 0.8774], ["O", 0.445, 0.6639, 0.9769], ["Nd", 0.1818, 0.8906, 0.4672], ["Nd", 0.3232, 0.6452, 0.6389], ["N", 0.7498, 0.258, 0.4117], ["O", 0.9363, 0.0828, 0.7715], ["Nd", 0.8144, 0.5435, 0.766], ["O", 0.7255, 0.374, 0.592], ["O", 0.3845, 0.4465, 0.8682], ["Nd", 0.1165, 0.9347, 0.8834], ["Nd", 0.6686, 0.4885, 0.4773], ["N", 0.9214, 0.978, 0.6891], ["Nd", 0.0681, 0.4807, 0.703], ["N", 0.8264, 0.381, 0.7055], ["O", 0.0401, 0.4553, 0.7862], ["Nd", 0.5117, 0.8837, 0.9143], ["O", 0.5807, 0.1611, 0.9521], ["Nd", 0.3144, 0.24, 0.4747], ["O", 0.6301, 0.6968, 0.8919], ["O", 0.8671, 0.9038, 0.8866], ["N", 0.4504, 0.1533, 0.4134], ["Nd", 0.4551, 0.2946, 0.754], ["N", 0.1499, 0.547, 0.9737], ["O", 0.5927, 0.8576, 0.4066], ["Nd", 0.4624, 0.7011, 0.7302], ["O", 0.1309, 0.6832, 0.4321], ["O", 0.5824, 0.6233, 0.6511], ["O", 0.7545, 0.7076, 0.9801], ["O", 0.0122, 0.0059, 0.4993], ["O", 0.9306, 0.1459, 0.8574], ["Nd", 0.1508, 0.6627, 0.8145], ["N", 0.36, 0.761, 0.7879], ["O", 0.6357, 0.551, 0.4056], ["N", 0.1524, 0.0553, 0.4115], ["O", 0.8321, 0.6563, 0.5182], ["Nd", 0.5925, 0.2073, 0.5525], ["O", 0.4208, 0.4829, 0.588], ["Nd", 0.407, 0.9993, 0.8124], ["Nd", 0.547, 0.8964, 0.4789], ["O", 0.2705, 0.1526, 0.7747], ["O", 0.8483, 0.4409, 0.9776], ["Nd", 0.9152, 0.8661, 0.5466], ["O", 0.7147, 0.0198, 0.5174], ["Nd", 0.4144, 0.2408, 0.8995], ["Nd", 0.7986, 0.1186, 0.9142], ["O", 0.3424, 0.4494, 0.4074], ["Nd", 0.8543, 0.6974, 0.9137], ["Nd", 0.6507, 0.3938, 0.658], ["Nd", 0.636, 0.6398, 0.5783], ["N", 0.4312, 0.1332, 0.5978], ["N", 0.9462, 0.1453, 0.9717], ["O", 0.4908, 0.3604, 0.5044], ["N", 0.0465, 0.8418, 0.9691], ["O", 0.2572, 0.1239, 0.8639], ["O", 0.061, 0.6459, 0.8798], ["Nd", 0.2648, 0.5956, 0.912], ["N", 0.3672, 0.0293, 0.5032], ["N", 0.5934, 0.1199, 0.7803], ["O", 0.8598, 0.9547, 0.407], ["O", 0.3548, 0.9531, 0.9769], ["O", 0.9058, 0.6358, 0.4082], ["O", 0.7921, 0.7927, 0.6019], ["Nd", 0.0795, 0.898, 0.7388], ["O", 0.711, 0.932, 0.9552], ["N", 0.2459, 0.8905, 0.639], ["O", 0.5636, 0.513, 0.7689], ["Nd", 0.261, 0.3117, 0.5924], ["O", 0.5436, 0.6713, 0.5049], ["Nd", 0.0871, 0.0766, 0.6532], ["Nd", 0.0148, 0.544, 0.4851], ["Nd", 0.4618, 0.0135, 0.6615], ["O", 0.1357, 0.7393, 0.5237], ["O", 0.7282, 0.7329, 0.8057], ["Nd", 0.951, 0.3304, 0.5658], ["O", 0.5354, 0.3891, 0.9755], ["O", 0.0463, 0.3557, 0.4085], ["O", 0.566, 0.0677, 0.8736], ["O", 0.5351, 0.2187, 0.6927], ["O", 0.6156, 0.8894, 0.7002], ["N", 0.1644, 0.4032, 0.5238], ["Nd", 0.5237, 0.6338, 0.8325], ["Nd", 0.2811, 0.9551, 0.5702], ["N", 0.2564, 0.8919, 0.6834], ["Nd", 0.0779, 0.2275, 0.8104], ["Nd", 0.335, 0.5886, 0.53], ["O", 0.1382, 0.4639, 0.6342]]}, "structure_after_r2scan": {"lattice_angstrom": [[8.708, 4.354, 0.0], [-4.354, 8.708, 0.0], [0.0, 0.0, 34.022]], "sites_fractional": [["Si", 0.0136, 0.0047, 0.3834], ["Si", 0.3052, 0.1018, 0.3868], ["Si", 0.1961, 0.3998, 0.3822], ["Si", 0.4896, 0.4985, 0.3818], ["Si", 0.4341, 0.8128, 0.3888], ["Si", 0.7217, 0.9086, 0.38], ["Si", 0.5987, 0.2028, 0.3876], ["Si", 0.8933, 0.3016, 0.3839], ["Si", 0.7806, 0.5952, 0.3794], ["Si", 0.0679, 0.6855, 0.3872], ["C", 0.2494, 0.2494, 0.3526], ["C", 0.358, 0.9491, 0.3549], ["C", 0.4494, 0.6565, 0.3541], ["C", 0.5474, 0.3499, 0.3524], ["C", 0.6545, 0.0558, 0.3522], ["C", 0.7504, 0.7513, 0.35], ["C", 0.8447, 0.4481, 0.3508], ["C", 0.9524, 0.1525, 0.3524], ["C", 0.0503, 0.8447, 0.3543], ["C", 0.1428, 0.5513, 0.353], ["Si", 0.1013, 0.2005, 0.3202], ["Si", 0.2047, 0.8971, 0.3221], ["Si", 0.297, 0.6039, 0.3211], ["Si", 0.3988, 0.299, 0.3203], ["Si", 0.5028, 0.0015, 0.3208], ["Si", 0.5978, 0.7017, 0.3192], ["Si", 0.6958, 0.3973, 0.3195], ["Si", 0.8022, 0.103, 0.32], ["Si", 0.9031, 0.7995, 0.3193], ["Si", 0.997, 0.4991, 0.3195], ["C", 0.15, 0.05, 0.2879], ["C", 0.45, 0.15, 0.2879], ["C", 0.35, 0.45, 0.2879], ["C", 0.65, 0.55, 0.2879], ["C", 0.55, 0.85, 0.2879], ["C", 0.85, 0.95, 0.2879], ["C", 0.75, 0.25, 0.2879], ["C", 0.05, 0.35, 0.2879], ["C", 0.95, 0.65, 0.2879], ["C", 0.25, 0.75, 0.2879], ["Si", 0.0, 0.0, 0.256], ["Si", 0.3, 0.1, 0.256], ["Si", 0.2, 0.4, 0.256], ["Si", 0.5, 0.5, 0.256], ["Si", 0.4, 0.8, 0.256], ["Si", 0.7, 0.9, 0.256], ["Si", 0.6, 0.2, 0.256], ["Si", 0.9, 0.3, 0.256], ["Si", 0.8, 0.6, 0.256], ["Si", 0.1, 0.7, 0.256], ["C", 0.25, 0.25, 0.224], ["C", 0.35, 0.95, 0.224], ["C", 0.45, 0.65, 0.224], ["C", 0.55, 0.35, 0.224], ["C", 0.65, 0.05, 0.224], ["C", 0.75, 0.75, 0.224], ["C", 0.85, 0.45, 0.224], ["C", 0.95, 0.15, 0.224], ["C", 0.05, 0.85, 0.224], ["C", 0.15, 0.55, 0.224], ["Si", 0.1, 0.2, 0.192], ["Si", 0.2, 0.9, 0.192], ["Si", 0.3, 0.6, 0.192], ["Si", 0.4, 0.3, 0.192], ["Si", 0.5, 1.0, 0.192], ["Si", 0.6, 0.7, 0.192], ["Si", 0.7, 0.4, 0.192], ["Si", 0.8, 0.1, 0.192], ["Si", 0.9, 0.8, 0.192], ["Si", 1.0, 0.5, 0.192], ["C", 0.15, 0.05, 0.16], ["C", 0.45, 0.15, 0.16], ["C", 0.35, 0.45, 0.16], ["C", 0.65, 0.55, 0.16], ["C", 0.55, 0.85, 0.16], ["C", 0.85, 0.95, 0.16], ["C", 0.75, 0.25, 0.16], ["C", 0.05, 0.35, 0.16], ["C", 0.95, 0.65, 0.16], ["C", 0.25, 0.75, 0.16], ["Si", 0.0, 0.0, 0.128], ["Si", 0.3, 0.1, 0.128], ["Si", 0.2, 0.4, 0.128], ["Si", 0.5, 0.5, 0.128], ["Si", 0.4, 0.8, 0.128], ["Si", 0.7, 0.9, 0.128], ["Si", 0.6, 0.2, 0.128], ["Si", 0.9, 0.3, 0.128], ["Si", 0.8, 0.6, 0.128], ["Si", 0.1, 0.7, 0.128], ["C", 0.25, 0.25, 0.096], ["C", 0.35, 0.95, 0.096], ["C", 0.45, 0.65, 0.096], ["C", 0.55, 0.35, 0.096], ["C", 0.65, 0.05, 0.096], ["C", 0.75, 0.75, 0.096], ["C", 0.85, 0.45, 0.096], ["C", 0.95, 0.15, 0.096], ["C", 0.05, 0.85, 0.096], ["C", 0.15, 0.55, 0.096], ["Si", 0.1, 0.1977, 0.0633], ["Si", 0.1983, 0.9017, 0.0637], ["Si", 0.2971, 0.6026, 0.0643], ["Si", 0.3992, 0.3029, 0.064], ["Si", 0.5035, 0.0036, 0.0628], ["Si", 0.6012, 0.7012, 0.0649], ["Si", 0.6985, 0.3955, 0.0644], ["Si", 0.7976, 0.0964, 0.062], ["Si", 0.9021, 0.7969, 0.0638], ["Si", 0.003, 0.4961, 0.0641], ["C", 0.1493, 0.0487, 0.0301], ["C", 0.4514, 0.1564, 0.03], ["C", 0.3466, 0.4544, 0.0323], ["C", 0.6473, 0.5481, 0.0344], ["C", 0.5563, 0.851, 0.0301], ["C", 0.8526, 0.9432, 0.0306], ["C", 0.7438, 0.2489, 0.029], ["C", 0.0508, 0.3457, 0.0312], ["C", 0.9539, 0.6441, 0.0329], ["C", 0.2472, 0.7524, 0.032], ["Si", 0.9996, 0.9937, 0.9956], ["Si", 0.2994, 0.1041, 0.0009], ["Si", 0.1975, 0.4046, 0.9995], ["Si", 0.4938, 0.5182, 0.0033], ["Si", 0.3967, 0.8067, 0.0036], ["Si", 0.7191, 0.8694, 0.9979], ["Si", 0.5855, 0.2313, 0.995], ["Si", 0.903, 0.2887, 0.9992], ["Si", 0.8055, 0.576, 0.0057], ["Si", 0.0981, 0.6988, 0.9975], ["N", 0.9568, 0.6856, 0.7172], ["O", 0.2596, 0.2507, 0.9748], ["Nd", 0.8209, 0.9643, 0.8163], ["O", 0.0782, 0.8756, 0.8151], ["N", 0.8647, 0.3292, 0.5002], ["O", 0.378, 0.7936, 0.4325], ["N", 0.1314, 0.1636, 0.5848], ["O", 0.4465, 0.7605, 0.5772], ["O", 0.3249, 0.5643, 0.7043], ["Nd", 0.8008, 0.1506, 0.7265], ["Nd", 0.8571, 0.122, 0.4701], ["Nd", 0.7898, 0.7817, 0.6667], ["N", 0.3365, 0.8016, 0.8784], ["O", 0.4455, 0.6642, 0.9767], ["Nd", 0.1907, 0.886, 0.4683], ["Nd", 0.3684, 0.6659, 0.6394], ["N", 0.7514, 0.2572, 0.4121], ["O", 0.9627, 0.087, 0.772], ["Nd", 0.8465, 0.5471, 0.7633], ["O", 0.7631, 0.3644, 0.5887], ["O", 0.3999, 0.4564, 0.8741], ["Nd", 0.1228, 0.9415, 0.8791], ["Nd", 0.684, 0.4631, 0.4766], ["N", 0.9024, 0.9834, 0.6875], ["Nd", 0.0938, 0.4961, 0.6923], ["N", 0.8623, 0.3783, 0.7042], ["O", 0.0521, 0.4666, 0.7929], ["Nd", 0.5192, 0.8866, 0.9146], ["O", 0.5871, 0.1611, 0.9518], ["Nd", 0.3394, 0.2262, 0.4808], ["O", 0.6475, 0.7103, 0.8924], ["O", 0.8773, 0.9142, 0.8855], ["N", 0.4494, 0.1566, 0.4135], ["Nd", 0.4953, 0.2807, 0.7581], ["N", 0.1526, 0.5488, 0.9734], ["O", 0.595, 0.8593, 0.4081], ["Nd", 0.4853, 0.6826, 0.7361], ["O", 0.1376, 0.6879, 0.4297], ["O", 0.6229, 0.5941, 0.6451], ["O", 0.7555, 0.7083, 0.9798], ["O", 0.0171, 0.9958, 0.4991], ["O", 0.9526, 0.1495, 0.8584], ["Nd", 0.1739, 0.6688, 0.8173], ["N", 0.392, 0.7544, 0.7935], ["O", 0.6381, 0.5496, 0.4064], ["N", 0.1531, 0.0499, 0.4118], ["O", 0.8315, 0.6355, 0.51], ["Nd", 0.6377, 0.1932, 0.555], ["O", 0.441, 0.4859, 0.5867], ["Nd", 0.4267, 0.9977, 0.8157], ["Nd", 0.5491, 0.8633, 0.4822], ["O", 0.3097, 0.168, 0.783], ["O", 0.8487, 0.4411, 0.9778], ["Nd", 0.92, 0.8288, 0.5384], ["O", 0.722, 0.9969, 0.5138], ["Nd", 0.4228, 0.2444, 0.9006], ["Nd", 0.8048, 0.1155, 0.912], ["O", 0.3437, 0.4513, 0.4062], ["Nd", 0.8674, 0.7171, 0.9155], ["Nd", 0.6943, 0.377, 0.6557], ["Nd", 0.6507, 0.6157, 0.5756], ["N", 0.4786, 0.1317, 0.6028], ["N", 0.9447, 0.1459, 0.9715], ["O", 0.5324, 0.3164, 0.5057], ["N", 0.0442, 0.8417, 0.9697], ["O", 0.2693, 0.1263, 0.8667], ["O", 0.0711, 0.6623, 0.8819], ["Nd", 0.2714, 0.6061, 0.9121], ["N", 0.372, 0.9987, 0.5034], ["N", 0.6249, 0.0975, 0.7822], ["O", 0.8616, 0.9543, 0.4067], ["O", 0.3571, 0.9527, 0.9769], ["O", 0.9107, 0.6354, 0.4073], ["O", 0.815, 0.7729, 0.5973], ["Nd", 0.0694, 0.8919, 0.7319], ["O", 0.7197, 0.9329, 0.9544], ["N", 0.265, 0.8995, 0.6392], ["O", 0.5913, 0.5004, 0.7732], ["Nd", 0.306, 0.3123, 0.6086], ["O", 0.5407, 0.6364, 0.505], ["Nd", 0.0783, 0.0548, 0.6453], ["Nd", 0.0312, 0.533, 0.4771], ["Nd", 0.452, 0.0323, 0.6707], ["O", 0.1284, 0.718, 0.517], ["O", 0.7488, 0.7346, 0.804], ["Nd", 0.0021, 0.3361, 0.5578], ["O", 0.5357, 0.3879, 0.9757], ["O", 0.0477, 0.3595, 0.4078], ["O", 0.5761, 0.0695, 0.8753], ["O", 0.5752, 0.2234, 0.6962], ["O", 0.5684, 0.8399, 0.6879], ["N", 0.1896, 0.4046, 0.512], ["Nd", 0.5519, 0.6324, 0.8337], ["Nd", 0.3254, 0.9709, 0.5743], ["N", 0.2363, 0.9021, 0.6807], ["Nd", 0.0967, 0.2323, 0.8096], ["Nd", 0.333, 0.5869, 0.5338], ["O", 0.1778, 0.5153, 0.6294]]}, "definitions": "The barrier for holes is the channel's valence edge less the insulator's, and that for electrons is the insulator's conduction edge less the channel's. By our own rule, the glass's valence edge passes over one filled level for every 20 anions, which in oxides usually puts it 0.2 to 0.7 eV under the highest, and with nitrogen can put it further. Its conduction edge passes over up to as many empty levels that are spread over fewer than ten atoms.", "run_times": ["r²SCAN and HSE06 on the channel's crystal in our DFT code (8 atoms): 9 s on 16 vCPUs (AMD EPYC).", "melt, quench and vibrations of the glass with PET-MAD, 6 runs (92 atoms): 1,351 to 1,465 s each on 4 vCPUs (AMD EPYC).", "r²SCAN relaxation of the glass in our DFT code, 6 runs (92 atoms): 174 to 1,582 s each on 16 vCPUs (AMD EPYC, Intel Xeon).", "levels of the glass in our DFT code, once with HSE06 and twice with dielectric-dependent PBE0, 6 runs (92 atoms): 245 to 805 s each on 16 vCPUs (AMD EPYC, Intel Xeon).", "melt and quench of the insulator on the channel with PET-MAD, 10 runs (228 atoms): 499 to 1,244 s each on 16 vCPUs (AMD EPYC, Intel Xeon).", "r²SCAN relaxation of the stack in our DFT code, 10 runs (228 atoms): 117 to 385 s each on 16 vCPUs (AMD EPYC, Intel Xeon)."]}